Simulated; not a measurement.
{"series": "In on the P site of InP in a stack of HfO₂ on In-terminated InP(001), by its depth at interface 2, the lower cation-terminated (001) face of InP under HfO₂", "what_changes": "its depth, and with it the local bonds and strain, and the potential of any built-in field, which in a glass is an accident of this small cell", "about": "These values are gathered from the members' own records, and the series may have further members that aren't given here. A pair of members is compared in the methods that have both. The methods disagree on it if two put it in opposite orders, each by more than any stated margin, and it's otherwise too close to tell if one is within that margin. Signs are counted likewise. A percentage is null where the mean size is within the margin. Agreement between methods doesn't show that they're right.", "quantities": [{"quantity": "the level +4/+3, in eV over the valence edge of InP", "methods_and_checks": ["Plane-wave PAW DFT, with waves that fade out about a cutoff of 510 eV and end at 561, the one k-point (¼, ¼, ¼) and 0.01 eV of Gaussian smearing. The meta-GGA r²SCAN and the screened hybrid HSE06 each relaxed all the atoms, at a fixed lattice. Each cell is a periodic stack of 200 to 350 atoms or so, and a charge's images are corrected for in a model of layered dielectrics. Each charge has the lowest form that a search found near that site with the charge kept at the defect. Where a level lies outside the stack's gap, one of its charges is only metastable, and may lie several eV over a form that gives its carrier to the bands. A layer's band edges are calculated apart, in the same functional on a k-mesh, and lined up by the potential at its inner atoms. They are the bulk material's, and lack a thin layer's confinement, though a monolayer's are those of the lone sheet. A crystal's have r²SCAN's shift from spin–orbit coupling, which nothing else has, and a glass's lie in the tails of its bands. Against 10 measured levels of dangling bonds at Si and SiC under SiO₂, HSE06 was 0.58 eV off on average (28% of the gap). That failed our check, as it did no better between like cases than predicting no change. On Si its +1/0 levels were on average 0.31 eV too low (28%), and its 0/−1 levels 0.13 eV too high (12%). On SiC those of a C adatom over a second-layer C, which may not be the measured centre, were 2.01 eV too high (62%). Against 46 measured levels of main-group defects in bulk crystals, placed in the middle of such stacks' channels, HSE06 gave a value for 43, and was 0.13 eV off on average (7% of the gap). That missed our marks, but beat predicting no change between like cases. Against 24 measured levels of transition metals placed likewise, HSE06 was 0.18 eV off on average (13% of the gap). That passed our check. Against 9 measured levels in insulators, which are less surely assigned, HSE06 gave a value for 7, and was 0.54 eV off on average (8% of the insulator's calculated gap), mostly too low. That missed our marks, but beat predicting no change between like cases. Against 36 measured valence offsets at insulators, HSE06 was 0.73 eV off on average (36% of their size), mostly too low. That missed our marks, but beat predicting no change between like cases. HSE06's isotropic hyperfine couplings were a median of 22% from 9 measured ones. That missed our marks, but beat predicting no change between like cases."], "members": [{"member": "1.2 Å into the InP from interface 2, the lower cation-terminated (001) face of InP under HfO₂ (at P12, which was bonded to four In)", "note": "In HSE06 these two charges are never the lowest together. In HSE06 these atoms have left their sites in the clean stack, by up to 2.3 Å: in charge +4, +3 and +2, In222 and In4; in charge +1, In222. The energies and levels of such a charge include that rearrangement. In HSE06's charge +4, +3 and +2 the atoms that have moved or rebonded reach nearly or right across the cell, so that form may need its own periodic images. ", "HSE06": 0.84, "HISS": 0.99, "TASK": 0.65, "r²SCAN": 0.52}, {"member": "4.8 Å into the InP from interface 2, the lower cation-terminated (001) face of InP under HfO₂ (at P31, which was bonded to four In)", "note": "In HSE06 these atoms have left their sites in the clean stack, by up to 1.8 Å: in charge +4 and +3, In222. The energies and levels of such a charge include that rearrangement.", "HSE06": 0.28, "HISS": 0.4, "TASK": 0.08, "r²SCAN": -0.01}, {"member": "7.8 Å into the InP from interface 2, the lower cation-terminated (001) face of InP under HfO₂ (at P41, which was bonded to four In)", "note": "In HSE06 these two charges are never the lowest together. In HSE06 these atoms have left their sites in the clean stack, by up to 1.9 Å: in charge +4 and +3, In222. The energies and levels of such a charge include that rearrangement. In charge +3 the atoms ended in different forms in HSE06 and r²SCAN, so part of their difference is one of structure. In a cell of twice the area, charge +4, +3 and +2 relaxed to other bonds, which is part of its change there.", "HSE06": 0.37, "HISS": 0.51, "TASK": 0.18, "r²SCAN": 0.12}], "agreement": {"margin": 0.05, "HISS against HSE06": {"on_each_member's_sign": {"agree": 3, "disagree": 0}, "on_each_pair's_order": {"agree": 3, "disagree": 0}, "mean_difference": 0.137, "mean_absolute_difference_as_percent_of_the_mean_size": 27.5, "mean_absolute_difference_in_changes_between_members_as_percent_of_their_mean_size": 5.4}, "TASK against HSE06": {"on_each_member's_sign": {"agree": 3, "disagree": 0}, "on_each_pair's_order": {"agree": 3, "disagree": 0}, "mean_difference": -0.193, "mean_absolute_difference_as_percent_of_the_mean_size": 38.9, "mean_absolute_difference_in_changes_between_members_as_percent_of_their_mean_size": 1.8}, "r²SCAN against HSE06": {"on_each_member's_sign": {"agree": 2, "disagree": 0, "too_close_to_tell": 1}, "on_each_pair's_order": {"agree": 3, "disagree": 0}, "mean_difference": -0.287, "mean_absolute_difference_as_percent_of_the_mean_size": 57.7, "mean_absolute_difference_in_changes_between_members_as_percent_of_their_mean_size": 12.5}}}, {"quantity": "the level +4/+2, in eV over the valence edge of InP", "methods_and_checks": ["Plane-wave PAW DFT, with waves that fade out about a cutoff of 510 eV and end at 561, the one k-point (¼, ¼, ¼) and 0.01 eV of Gaussian smearing. The meta-GGA r²SCAN and the screened hybrid HSE06 each relaxed all the atoms, at a fixed lattice. Each cell is a periodic stack of 200 to 350 atoms or so, and a charge's images are corrected for in a model of layered dielectrics. Each charge has the lowest form that a search found near that site with the charge kept at the defect. Where a level lies outside the stack's gap, one of its charges is only metastable, and may lie several eV over a form that gives its carrier to the bands. A layer's band edges are calculated apart, in the same functional on a k-mesh, and lined up by the potential at its inner atoms. They are the bulk material's, and lack a thin layer's confinement, though a monolayer's are those of the lone sheet. A crystal's have r²SCAN's shift from spin–orbit coupling, which nothing else has, and a glass's lie in the tails of its bands. Against 10 measured levels of dangling bonds at Si and SiC under SiO₂, HSE06 was 0.58 eV off on average (28% of the gap). That failed our check, as it did no better between like cases than predicting no change. On Si its +1/0 levels were on average 0.31 eV too low (28%), and its 0/−1 levels 0.13 eV too high (12%). On SiC those of a C adatom over a second-layer C, which may not be the measured centre, were 2.01 eV too high (62%). Against 46 measured levels of main-group defects in bulk crystals, placed in the middle of such stacks' channels, HSE06 gave a value for 43, and was 0.13 eV off on average (7% of the gap). That missed our marks, but beat predicting no change between like cases. Against 24 measured levels of transition metals placed likewise, HSE06 was 0.18 eV off on average (13% of the gap). That passed our check. Against 9 measured levels in insulators, which are less surely assigned, HSE06 gave a value for 7, and was 0.54 eV off on average (8% of the insulator's calculated gap), mostly too low. That missed our marks, but beat predicting no change between like cases. Against 36 measured valence offsets at insulators, HSE06 was 0.73 eV off on average (36% of their size), mostly too low. That missed our marks, but beat predicting no change between like cases. HSE06's isotropic hyperfine couplings were a median of 22% from 9 measured ones. That missed our marks, but beat predicting no change between like cases."], "members": [{"member": "1.2 Å into the InP from interface 2, the lower cation-terminated (001) face of InP under HfO₂ (at P12, which was bonded to four In)", "note": "In HSE06 these atoms have left their sites in the clean stack, by up to 2.3 Å: in charge +4, +3 and +2, In222 and In4; in charge +1, In222. The energies and levels of such a charge include that rearrangement. In HSE06's charge +4, +3 and +2 the atoms that have moved or rebonded reach nearly or right across the cell, so that form may need its own periodic images. ", "HSE06": 0.74, "HISS": 0.96, "TASK": 0.49, "r²SCAN": 0.44}, {"member": "7.8 Å into the InP from interface 2, the lower cation-terminated (001) face of InP under HfO₂ (at P41, which was bonded to four In)", "note": "In HSE06 these atoms have left their sites in the clean stack, by up to 1.9 Å: in charge +4 and +3, In222. The energies and levels of such a charge include that rearrangement. In charge +3 the atoms ended in different forms in HSE06 and r²SCAN, so part of their difference is one of structure. In a cell of twice the area, charge +4, +3 and +2 relaxed to other bonds, which is part of its change there.", "HSE06": 0.25, "HISS": 0.35, "TASK": 0.03, "r²SCAN": -0.05}], "agreement": {"margin": 0.05, "HISS against HSE06": {"on_each_member's_sign": {"agree": 2, "disagree": 0}, "on_each_pair's_order": {"agree": 1, "disagree": 0}, "mean_difference": 0.16, "mean_absolute_difference_as_percent_of_the_mean_size": 32.3, "mean_absolute_difference_in_changes_between_members_as_percent_of_their_mean_size": 24.5}, "TASK against HSE06": {"on_each_member's_sign": {"agree": 1, "disagree": 0, "too_close_to_tell": 1}, "on_each_pair's_order": {"agree": 1, "disagree": 0}, "mean_difference": -0.235, "mean_absolute_difference_as_percent_of_the_mean_size": 47.5, "mean_absolute_difference_in_changes_between_members_as_percent_of_their_mean_size": 6.1}, "r²SCAN against HSE06": {"on_each_member's_sign": {"agree": 1, "disagree": 0, "too_close_to_tell": 1}, "on_each_pair's_order": {"agree": 1, "disagree": 0}, "mean_difference": -0.3, "mean_absolute_difference_as_percent_of_the_mean_size": 60.6, "mean_absolute_difference_in_changes_between_members_as_percent_of_their_mean_size": 0.0}}}, {"quantity": "the level +3/+2, in eV over the valence edge of InP", "methods_and_checks": ["Plane-wave PAW DFT, with waves that fade out about a cutoff of 510 eV and end at 561, the one k-point (¼, ¼, ¼) and 0.01 eV of Gaussian smearing. The meta-GGA r²SCAN and the screened hybrid HSE06 each relaxed all the atoms, at a fixed lattice. Each cell is a periodic stack of 200 to 350 atoms or so, and a charge's images are corrected for in a model of layered dielectrics. Each charge has the lowest form that a search found near that site with the charge kept at the defect. Where a level lies outside the stack's gap, one of its charges is only metastable, and may lie several eV over a form that gives its carrier to the bands. A layer's band edges are calculated apart, in the same functional on a k-mesh, and lined up by the potential at its inner atoms. They are the bulk material's, and lack a thin layer's confinement, though a monolayer's are those of the lone sheet. A crystal's have r²SCAN's shift from spin–orbit coupling, which nothing else has, and a glass's lie in the tails of its bands. Against 10 measured levels of dangling bonds at Si and SiC under SiO₂, HSE06 was 0.58 eV off on average (28% of the gap). That failed our check, as it did no better between like cases than predicting no change. On Si its +1/0 levels were on average 0.31 eV too low (28%), and its 0/−1 levels 0.13 eV too high (12%). On SiC those of a C adatom over a second-layer C, which may not be the measured centre, were 2.01 eV too high (62%). Against 46 measured levels of main-group defects in bulk crystals, placed in the middle of such stacks' channels, HSE06 gave a value for 43, and was 0.13 eV off on average (7% of the gap). That missed our marks, but beat predicting no change between like cases. Against 24 measured levels of transition metals placed likewise, HSE06 was 0.18 eV off on average (13% of the gap). That passed our check. Against 9 measured levels in insulators, which are less surely assigned, HSE06 gave a value for 7, and was 0.54 eV off on average (8% of the insulator's calculated gap), mostly too low. That missed our marks, but beat predicting no change between like cases. Against 36 measured valence offsets at insulators, HSE06 was 0.73 eV off on average (36% of their size), mostly too low. That missed our marks, but beat predicting no change between like cases. HSE06's isotropic hyperfine couplings were a median of 22% from 9 measured ones. That missed our marks, but beat predicting no change between like cases."], "members": [{"member": "1.2 Å into the InP from interface 2, the lower cation-terminated (001) face of InP under HfO₂ (at P12, which was bonded to four In)", "note": "In HSE06 these two charges are never the lowest together. In HSE06 these atoms have left their sites in the clean stack, by up to 2.3 Å: in charge +4, +3 and +2, In222 and In4; in charge +1, In222. The energies and levels of such a charge include that rearrangement. In HSE06's charge +4, +3 and +2 the atoms that have moved or rebonded reach nearly or right across the cell, so that form may need its own periodic images. ", "HSE06": 0.64, "HISS": 0.93, "TASK": 0.34, "r²SCAN": 0.36}, {"member": "7.8 Å into the InP from interface 2, the lower cation-terminated (001) face of InP under HfO₂ (at P41, which was bonded to four In)", "note": "In HSE06 these two charges are never the lowest together. In HSE06 these atoms have left their sites in the clean stack, by up to 1.9 Å: in charge +4 and +3, In222. The energies and levels of such a charge include that rearrangement. In charge +3 the atoms ended in different forms in HSE06 and r²SCAN, so part of their difference is one of structure. In a cell of twice the area, charge +4, +3 and +2 relaxed to other bonds, which is part of its change there.", "HSE06": 0.14, "HISS": 0.18, "TASK": -0.11, "r²SCAN": -0.22}], "agreement": {"margin": 0.05, "HISS against HSE06": {"on_each_member's_sign": {"agree": 2, "disagree": 0}, "on_each_pair's_order": {"agree": 1, "disagree": 0}, "mean_difference": 0.165, "mean_absolute_difference_as_percent_of_the_mean_size": 42.3, "mean_absolute_difference_in_changes_between_members_as_percent_of_their_mean_size": 50.0}, "TASK against HSE06": {"on_each_member's_sign": {"agree": 1, "disagree": 1}, "on_each_pair's_order": {"agree": 1, "disagree": 0}, "mean_difference": -0.275, "mean_absolute_difference_as_percent_of_the_mean_size": 70.5, "mean_absolute_difference_in_changes_between_members_as_percent_of_their_mean_size": 10.0}, "r²SCAN against HSE06": {"on_each_member's_sign": {"agree": 1, "disagree": 1}, "on_each_pair's_order": {"agree": 1, "disagree": 0}, "mean_difference": -0.32, "mean_absolute_difference_as_percent_of_the_mean_size": 82.1, "mean_absolute_difference_in_changes_between_members_as_percent_of_their_mean_size": 16.0}}}, {"quantity": "the level +2/+1, in eV over the valence edge of InP", "methods_and_checks": ["Plane-wave PAW DFT, with waves that fade out about a cutoff of 510 eV and end at 561, the one k-point (¼, ¼, ¼) and 0.01 eV of Gaussian smearing. The meta-GGA r²SCAN and the screened hybrid HSE06 each relaxed all the atoms, at a fixed lattice. Each cell is a periodic stack of 200 to 350 atoms or so, and a charge's images are corrected for in a model of layered dielectrics. Each charge has the lowest form that a search found near that site with the charge kept at the defect. Where a level lies outside the stack's gap, one of its charges is only metastable, and may lie several eV over a form that gives its carrier to the bands. A layer's band edges are calculated apart, in the same functional on a k-mesh, and lined up by the potential at its inner atoms. They are the bulk material's, and lack a thin layer's confinement, though a monolayer's are those of the lone sheet. A crystal's have r²SCAN's shift from spin–orbit coupling, which nothing else has, and a glass's lie in the tails of its bands. Against 10 measured levels of dangling bonds at Si and SiC under SiO₂, HSE06 was 0.58 eV off on average (28% of the gap). That failed our check, as it did no better between like cases than predicting no change. On Si its +1/0 levels were on average 0.31 eV too low (28%), and its 0/−1 levels 0.13 eV too high (12%). On SiC those of a C adatom over a second-layer C, which may not be the measured centre, were 2.01 eV too high (62%). Against 46 measured levels of main-group defects in bulk crystals, placed in the middle of such stacks' channels, HSE06 gave a value for 43, and was 0.13 eV off on average (7% of the gap). That missed our marks, but beat predicting no change between like cases. Against 24 measured levels of transition metals placed likewise, HSE06 was 0.18 eV off on average (13% of the gap). That passed our check. Against 9 measured levels in insulators, which are less surely assigned, HSE06 gave a value for 7, and was 0.54 eV off on average (8% of the insulator's calculated gap), mostly too low. That missed our marks, but beat predicting no change between like cases. Against 36 measured valence offsets at insulators, HSE06 was 0.73 eV off on average (36% of their size), mostly too low. That missed our marks, but beat predicting no change between like cases. HSE06's isotropic hyperfine couplings were a median of 22% from 9 measured ones. That missed our marks, but beat predicting no change between like cases."], "members": [{"member": "1.2 Å into the InP from interface 2, the lower cation-terminated (001) face of InP under HfO₂ (at P12, which was bonded to four In)", "note": "In HSE06 these two charges are never the lowest together. In HSE06 these atoms have left their sites in the clean stack, by up to 2.3 Å: in charge +4, +3 and +2, In222 and In4; in charge +1, In222. The energies and levels of such a charge include that rearrangement. In HSE06's charge +4, +3 and +2 the atoms that have moved or rebonded reach nearly or right across the cell, so that form may need its own periodic images. ", "HISS": 0.76, "TASK": 1.15, "r²SCAN": 0.62}, {"member": "7.8 Å into the InP from interface 2, the lower cation-terminated (001) face of InP under HfO₂ (at P41, which was bonded to four In)", "note": "In HSE06 these atoms have left their sites in the clean stack, by up to 1.9 Å: in charge +4 and +3, In222. The energies and levels of such a charge include that rearrangement. In charge +3 the atoms ended in different forms in HSE06 and r²SCAN, so part of their difference is one of structure. In a cell of twice the area, charge +4, +3 and +2 relaxed to other bonds, which is part of its change there.", "HISS": 0.46, "TASK": 0.19, "r²SCAN": 0.09}]}, {"quantity": "the level +1/0, in eV over the valence edge of InP", "methods_and_checks": ["Plane-wave PAW DFT, with waves that fade out about a cutoff of 510 eV and end at 561, the one k-point (¼, ¼, ¼) and 0.01 eV of Gaussian smearing. The meta-GGA r²SCAN and the screened hybrid HSE06 each relaxed all the atoms, at a fixed lattice. Each cell is a periodic stack of 200 to 350 atoms or so, and a charge's images are corrected for in a model of layered dielectrics. Each charge has the lowest form that a search found near that site with the charge kept at the defect. Where a level lies outside the stack's gap, one of its charges is only metastable, and may lie several eV over a form that gives its carrier to the bands. A layer's band edges are calculated apart, in the same functional on a k-mesh, and lined up by the potential at its inner atoms. They are the bulk material's, and lack a thin layer's confinement, though a monolayer's are those of the lone sheet. A crystal's have r²SCAN's shift from spin–orbit coupling, which nothing else has, and a glass's lie in the tails of its bands. Against 10 measured levels of dangling bonds at Si and SiC under SiO₂, HSE06 was 0.58 eV off on average (28% of the gap). That failed our check, as it did no better between like cases than predicting no change. On Si its +1/0 levels were on average 0.31 eV too low (28%), and its 0/−1 levels 0.13 eV too high (12%). On SiC those of a C adatom over a second-layer C, which may not be the measured centre, were 2.01 eV too high (62%). Against 46 measured levels of main-group defects in bulk crystals, placed in the middle of such stacks' channels, HSE06 gave a value for 43, and was 0.13 eV off on average (7% of the gap). That missed our marks, but beat predicting no change between like cases. Against 24 measured levels of transition metals placed likewise, HSE06 was 0.18 eV off on average (13% of the gap). That passed our check. Against 9 measured levels in insulators, which are less surely assigned, HSE06 gave a value for 7, and was 0.54 eV off on average (8% of the insulator's calculated gap), mostly too low. That missed our marks, but beat predicting no change between like cases. Against 36 measured valence offsets at insulators, HSE06 was 0.73 eV off on average (36% of their size), mostly too low. That missed our marks, but beat predicting no change between like cases. HSE06's isotropic hyperfine couplings were a median of 22% from 9 measured ones. That missed our marks, but beat predicting no change between like cases."], "members": [{"member": "1.2 Å into the InP from interface 2, the lower cation-terminated (001) face of InP under HfO₂ (at P12, which was bonded to four In)", "note": "In HSE06 these two charges are never the lowest together. In HSE06 these atoms have left their sites in the clean stack, by up to 2.3 Å: in charge +4, +3 and +2, In222 and In4; in charge +1, In222. The energies and levels of such a charge include that rearrangement. In HSE06's charge +4, +3 and +2 the atoms that have moved or rebonded reach nearly or right across the cell, so that form may need its own periodic images. ", "HSE06": 0.58, "HISS": 0.69, "TASK": 0.48, "r²SCAN": 0.37}, {"member": "7.8 Å into the InP from interface 2, the lower cation-terminated (001) face of InP under HfO₂ (at P41, which was bonded to four In)", "note": "In HSE06 these atoms have left their sites in the clean stack, by up to 1.9 Å: in charge +4 and +3, In222. The energies and levels of such a charge include that rearrangement. In charge +3 the atoms ended in different forms in HSE06 and r²SCAN, so part of their difference is one of structure. In a cell of twice the area, charge +4, +3 and +2 relaxed to other bonds, which is part of its change there.", "HSE06": 0.6, "HISS": 0.73, "TASK": 0.52, "r²SCAN": 0.39}], "agreement": {"margin": 0.05, "HISS against HSE06": {"on_each_member's_sign": {"agree": 2, "disagree": 0}, "on_each_pair's_order": {"agree": 0, "disagree": 0, "too_close_to_tell": 1}, "mean_difference": 0.12, "mean_absolute_difference_as_percent_of_the_mean_size": 20.3, "mean_absolute_difference_in_changes_between_members_as_percent_of_their_mean_size": null}, "TASK against HSE06": {"on_each_member's_sign": {"agree": 2, "disagree": 0}, "on_each_pair's_order": {"agree": 0, "disagree": 0, "too_close_to_tell": 1}, "mean_difference": -0.09, "mean_absolute_difference_as_percent_of_the_mean_size": 15.3, "mean_absolute_difference_in_changes_between_members_as_percent_of_their_mean_size": null}, "r²SCAN against HSE06": {"on_each_member's_sign": {"agree": 2, "disagree": 0}, "on_each_pair's_order": {"agree": 0, "disagree": 0, "too_close_to_tell": 1}, "mean_difference": -0.21, "mean_absolute_difference_as_percent_of_the_mean_size": 35.6, "mean_absolute_difference_in_changes_between_members_as_percent_of_their_mean_size": null}}}, {"quantity": "the level 0/−1, in eV over the valence edge of InP", "methods_and_checks": ["Plane-wave PAW DFT, with waves that fade out about a cutoff of 510 eV and end at 561, the one k-point (¼, ¼, ¼) and 0.01 eV of Gaussian smearing. The meta-GGA r²SCAN and the screened hybrid HSE06 each relaxed all the atoms, at a fixed lattice. Each cell is a periodic stack of 200 to 350 atoms or so, and a charge's images are corrected for in a model of layered dielectrics. Each charge has the lowest form that a search found near that site with the charge kept at the defect. Where a level lies outside the stack's gap, one of its charges is only metastable, and may lie several eV over a form that gives its carrier to the bands. A layer's band edges are calculated apart, in the same functional on a k-mesh, and lined up by the potential at its inner atoms. They are the bulk material's, and lack a thin layer's confinement, though a monolayer's are those of the lone sheet. A crystal's have r²SCAN's shift from spin–orbit coupling, which nothing else has, and a glass's lie in the tails of its bands. Against 10 measured levels of dangling bonds at Si and SiC under SiO₂, HSE06 was 0.58 eV off on average (28% of the gap). That failed our check, as it did no better between like cases than predicting no change. On Si its +1/0 levels were on average 0.31 eV too low (28%), and its 0/−1 levels 0.13 eV too high (12%). On SiC those of a C adatom over a second-layer C, which may not be the measured centre, were 2.01 eV too high (62%). Against 46 measured levels of main-group defects in bulk crystals, placed in the middle of such stacks' channels, HSE06 gave a value for 43, and was 0.13 eV off on average (7% of the gap). That missed our marks, but beat predicting no change between like cases. Against 24 measured levels of transition metals placed likewise, HSE06 was 0.18 eV off on average (13% of the gap). That passed our check. Against 9 measured levels in insulators, which are less surely assigned, HSE06 gave a value for 7, and was 0.54 eV off on average (8% of the insulator's calculated gap), mostly too low. That missed our marks, but beat predicting no change between like cases. Against 36 measured valence offsets at insulators, HSE06 was 0.73 eV off on average (36% of their size), mostly too low. That missed our marks, but beat predicting no change between like cases. HSE06's isotropic hyperfine couplings were a median of 22% from 9 measured ones. That missed our marks, but beat predicting no change between like cases."], "members": [{"member": "1.2 Å into the InP from interface 2, the lower cation-terminated (001) face of InP under HfO₂ (at P12, which was bonded to four In)", "note": "In HSE06 these atoms have left their sites in the clean stack, by up to 2.3 Å: in charge +4, +3 and +2, In222 and In4; in charge +1, In222. The energies and levels of such a charge include that rearrangement. In HSE06's charge +4, +3 and +2 the atoms that have moved or rebonded reach nearly or right across the cell, so that form may need its own periodic images. ", "HSE06": 1.07, "HISS": 1.31, "TASK": 0.93, "r²SCAN": 0.76}, {"member": "4.8 Å into the InP from interface 2, the lower cation-terminated (001) face of InP under HfO₂ (at P31, which was bonded to four In)", "note": "In HSE06 these atoms have left their sites in the clean stack, by up to 1.8 Å: in charge +4 and +3, In222. The energies and levels of such a charge include that rearrangement.", "HSE06": 0.94, "HISS": 1.08, "TASK": 0.86, "r²SCAN": 0.68}, {"member": "7.8 Å into the InP from interface 2, the lower cation-terminated (001) face of InP under HfO₂ (at P41, which was bonded to four In)", "note": "In HSE06 these atoms have left their sites in the clean stack, by up to 1.9 Å: in charge +4 and +3, In222. The energies and levels of such a charge include that rearrangement. In charge +3 the atoms ended in different forms in HSE06 and r²SCAN, so part of their difference is one of structure. In a cell of twice the area, charge +4, +3 and +2 relaxed to other bonds, which is part of its change there.", "HSE06": 0.96, "HISS": 1.09, "TASK": 0.87, "r²SCAN": 0.7}], "agreement": {"margin": 0.05, "HISS against HSE06": {"on_each_member's_sign": {"agree": 3, "disagree": 0}, "on_each_pair's_order": {"agree": 2, "disagree": 0, "too_close_to_tell": 1}, "mean_difference": 0.17, "mean_absolute_difference_as_percent_of_the_mean_size": 17.2, "mean_absolute_difference_in_changes_between_members_as_percent_of_their_mean_size": 84.6}, "TASK against HSE06": {"on_each_member's_sign": {"agree": 3, "disagree": 0}, "on_each_pair's_order": {"agree": 2, "disagree": 0, "too_close_to_tell": 1}, "mean_difference": -0.103, "mean_absolute_difference_as_percent_of_the_mean_size": 10.4, "mean_absolute_difference_in_changes_between_members_as_percent_of_their_mean_size": 46.2}, "r²SCAN against HSE06": {"on_each_member's_sign": {"agree": 3, "disagree": 0}, "on_each_pair's_order": {"agree": 2, "disagree": 0, "too_close_to_tell": 1}, "mean_difference": -0.277, "mean_absolute_difference_as_percent_of_the_mean_size": 27.9, "mean_absolute_difference_in_changes_between_members_as_percent_of_their_mean_size": 38.5}}}, {"quantity": "the level −1/−2, in eV over the valence edge of InP", "methods_and_checks": ["Plane-wave PAW DFT, with waves that fade out about a cutoff of 510 eV and end at 561, the one k-point (¼, ¼, ¼) and 0.01 eV of Gaussian smearing. The meta-GGA r²SCAN and the screened hybrid HSE06 each relaxed all the atoms, at a fixed lattice. Each cell is a periodic stack of 200 to 350 atoms or so, and a charge's images are corrected for in a model of layered dielectrics. Each charge has the lowest form that a search found near that site with the charge kept at the defect. Where a level lies outside the stack's gap, one of its charges is only metastable, and may lie several eV over a form that gives its carrier to the bands. A layer's band edges are calculated apart, in the same functional on a k-mesh, and lined up by the potential at its inner atoms. They are the bulk material's, and lack a thin layer's confinement, though a monolayer's are those of the lone sheet. A crystal's have r²SCAN's shift from spin–orbit coupling, which nothing else has, and a glass's lie in the tails of its bands. Against 10 measured levels of dangling bonds at Si and SiC under SiO₂, HSE06 was 0.58 eV off on average (28% of the gap). That failed our check, as it did no better between like cases than predicting no change. On Si its +1/0 levels were on average 0.31 eV too low (28%), and its 0/−1 levels 0.13 eV too high (12%). On SiC those of a C adatom over a second-layer C, which may not be the measured centre, were 2.01 eV too high (62%). Against 46 measured levels of main-group defects in bulk crystals, placed in the middle of such stacks' channels, HSE06 gave a value for 43, and was 0.13 eV off on average (7% of the gap). That missed our marks, but beat predicting no change between like cases. Against 24 measured levels of transition metals placed likewise, HSE06 was 0.18 eV off on average (13% of the gap). That passed our check. Against 9 measured levels in insulators, which are less surely assigned, HSE06 gave a value for 7, and was 0.54 eV off on average (8% of the insulator's calculated gap), mostly too low. That missed our marks, but beat predicting no change between like cases. Against 36 measured valence offsets at insulators, HSE06 was 0.73 eV off on average (36% of their size), mostly too low. That missed our marks, but beat predicting no change between like cases. HSE06's isotropic hyperfine couplings were a median of 22% from 9 measured ones. That missed our marks, but beat predicting no change between like cases."], "members": [{"member": "1.2 Å into the InP from interface 2, the lower cation-terminated (001) face of InP under HfO₂ (at P12, which was bonded to four In)", "note": "In HSE06 these atoms have left their sites in the clean stack, by up to 2.3 Å: in charge +4, +3 and +2, In222 and In4; in charge +1, In222. The energies and levels of such a charge include that rearrangement. In HSE06's charge +4, +3 and +2 the atoms that have moved or rebonded reach nearly or right across the cell, so that form may need its own periodic images. ", "HSE06": 1.11, "HISS": 1.31, "TASK": 1.02, "r²SCAN": 0.88}, {"member": "4.8 Å into the InP from interface 2, the lower cation-terminated (001) face of InP under HfO₂ (at P31, which was bonded to four In)", "note": "In HSE06 these atoms have left their sites in the clean stack, by up to 1.8 Å: in charge +4 and +3, In222. The energies and levels of such a charge include that rearrangement.", "HSE06": 1.28, "HISS": 1.48, "TASK": 1.22, "r²SCAN": 1.05}, {"member": "7.8 Å into the InP from interface 2, the lower cation-terminated (001) face of InP under HfO₂ (at P41, which was bonded to four In)", "note": "In HSE06 these atoms have left their sites in the clean stack, by up to 1.9 Å: in charge +4 and +3, In222. The energies and levels of such a charge include that rearrangement. In charge +3 the atoms ended in different forms in HSE06 and r²SCAN, so part of their difference is one of structure. In a cell of twice the area, charge +4, +3 and +2 relaxed to other bonds, which is part of its change there.", "HSE06": 1.38, "HISS": 1.58, "TASK": 1.36, "r²SCAN": 1.15}], "agreement": {"margin": 0.05, "HISS against HSE06": {"on_each_member's_sign": {"agree": 3, "disagree": 0}, "on_each_pair's_order": {"agree": 3, "disagree": 0}, "mean_difference": 0.2, "mean_absolute_difference_as_percent_of_the_mean_size": 15.9, "mean_absolute_difference_in_changes_between_members_as_percent_of_their_mean_size": 0.0}, "TASK against HSE06": {"on_each_member's_sign": {"agree": 3, "disagree": 0}, "on_each_pair's_order": {"agree": 3, "disagree": 0}, "mean_difference": -0.0567, "mean_absolute_difference_as_percent_of_the_mean_size": 4.5, "mean_absolute_difference_in_changes_between_members_as_percent_of_their_mean_size": 25.9}, "r²SCAN against HSE06": {"on_each_member's_sign": {"agree": 3, "disagree": 0}, "on_each_pair's_order": {"agree": 3, "disagree": 0}, "mean_difference": -0.23, "mean_absolute_difference_as_percent_of_the_mean_size": 18.3, "mean_absolute_difference_in_changes_between_members_as_percent_of_their_mean_size": 0.0}}}, {"quantity": "the formation energy of charge +4, in eV, with atoms exchanged with their elements and the Fermi level at the valence edge of InP", "methods_and_checks": ["Plane-wave PAW DFT, with waves that fade out about a cutoff of 510 eV and end at 561, the one k-point (¼, ¼, ¼) and 0.01 eV of Gaussian smearing. The meta-GGA r²SCAN and the screened hybrid HSE06 each relaxed all the atoms, at a fixed lattice. Each cell is a periodic stack of 200 to 350 atoms or so, and a charge's images are corrected for in a model of layered dielectrics. Each charge has the lowest form that a search found near that site with the charge kept at the defect. Where a level lies outside the stack's gap, one of its charges is only metastable, and may lie several eV over a form that gives its carrier to the bands. A layer's band edges are calculated apart, in the same functional on a k-mesh, and lined up by the potential at its inner atoms. They are the bulk material's, and lack a thin layer's confinement, though a monolayer's are those of the lone sheet. A crystal's have r²SCAN's shift from spin–orbit coupling, which nothing else has, and a glass's lie in the tails of its bands. Against 10 measured levels of dangling bonds at Si and SiC under SiO₂, HSE06 was 0.58 eV off on average (28% of the gap). That failed our check, as it did no better between like cases than predicting no change. On Si its +1/0 levels were on average 0.31 eV too low (28%), and its 0/−1 levels 0.13 eV too high (12%). On SiC those of a C adatom over a second-layer C, which may not be the measured centre, were 2.01 eV too high (62%). Against 46 measured levels of main-group defects in bulk crystals, placed in the middle of such stacks' channels, HSE06 gave a value for 43, and was 0.13 eV off on average (7% of the gap). That missed our marks, but beat predicting no change between like cases. Against 24 measured levels of transition metals placed likewise, HSE06 was 0.18 eV off on average (13% of the gap). That passed our check. Against 9 measured levels in insulators, which are less surely assigned, HSE06 gave a value for 7, and was 0.54 eV off on average (8% of the insulator's calculated gap), mostly too low. That missed our marks, but beat predicting no change between like cases. Against 36 measured valence offsets at insulators, HSE06 was 0.73 eV off on average (36% of their size), mostly too low. That missed our marks, but beat predicting no change between like cases. HSE06's isotropic hyperfine couplings were a median of 22% from 9 measured ones. That missed our marks, but beat predicting no change between like cases."], "members": [{"member": "1.2 Å into the InP from interface 2, the lower cation-terminated (001) face of InP under HfO₂ (at P12, which was bonded to four In)", "note": "In HSE06 these atoms have left their sites in the clean stack, by up to 2.3 Å: in charge +4, +3 and +2, In222 and In4; in charge +1, In222. The energies and levels of such a charge include that rearrangement. In HSE06's charge +4, +3 and +2 the atoms that have moved or rebonded reach nearly or right across the cell, so that form may need its own periodic images. ", "HSE06": -0.64, "HISS": -1.18}, {"member": "4.8 Å into the InP from interface 2, the lower cation-terminated (001) face of InP under HfO₂ (at P31, which was bonded to four In)", "note": "In HSE06 these atoms have left their sites in the clean stack, by up to 1.8 Å: in charge +4 and +3, In222. The energies and levels of such a charge include that rearrangement.", "HISS": 0.4, "r²SCAN": 1.81}, {"member": "7.8 Å into the InP from interface 2, the lower cation-terminated (001) face of InP under HfO₂ (at P41, which was bonded to four In)", "note": "In HSE06 these atoms have left their sites in the clean stack, by up to 1.9 Å: in charge +4 and +3, In222. The energies and levels of such a charge include that rearrangement. In charge +3 the atoms ended in different forms in HSE06 and r²SCAN, so part of their difference is one of structure. In a cell of twice the area, charge +4, +3 and +2 relaxed to other bonds, which is part of its change there.", "HSE06": 1.58, "r²SCAN": 2.43}]}, {"quantity": "the formation energy of charge +3, in eV, with atoms exchanged with their elements and the Fermi level at the valence edge of InP", "methods_and_checks": ["Plane-wave PAW DFT, with waves that fade out about a cutoff of 510 eV and end at 561, the one k-point (¼, ¼, ¼) and 0.01 eV of Gaussian smearing. The meta-GGA r²SCAN and the screened hybrid HSE06 each relaxed all the atoms, at a fixed lattice. Each cell is a periodic stack of 200 to 350 atoms or so, and a charge's images are corrected for in a model of layered dielectrics. Each charge has the lowest form that a search found near that site with the charge kept at the defect. Where a level lies outside the stack's gap, one of its charges is only metastable, and may lie several eV over a form that gives its carrier to the bands. A layer's band edges are calculated apart, in the same functional on a k-mesh, and lined up by the potential at its inner atoms. They are the bulk material's, and lack a thin layer's confinement, though a monolayer's are those of the lone sheet. A crystal's have r²SCAN's shift from spin–orbit coupling, which nothing else has, and a glass's lie in the tails of its bands. Against 10 measured levels of dangling bonds at Si and SiC under SiO₂, HSE06 was 0.58 eV off on average (28% of the gap). That failed our check, as it did no better between like cases than predicting no change. On Si its +1/0 levels were on average 0.31 eV too low (28%), and its 0/−1 levels 0.13 eV too high (12%). On SiC those of a C adatom over a second-layer C, which may not be the measured centre, were 2.01 eV too high (62%). Against 46 measured levels of main-group defects in bulk crystals, placed in the middle of such stacks' channels, HSE06 gave a value for 43, and was 0.13 eV off on average (7% of the gap). That missed our marks, but beat predicting no change between like cases. Against 24 measured levels of transition metals placed likewise, HSE06 was 0.18 eV off on average (13% of the gap). That passed our check. Against 9 measured levels in insulators, which are less surely assigned, HSE06 gave a value for 7, and was 0.54 eV off on average (8% of the insulator's calculated gap), mostly too low. That missed our marks, but beat predicting no change between like cases. Against 36 measured valence offsets at insulators, HSE06 was 0.73 eV off on average (36% of their size), mostly too low. That missed our marks, but beat predicting no change between like cases. HSE06's isotropic hyperfine couplings were a median of 22% from 9 measured ones. That missed our marks, but beat predicting no change between like cases."], "members": [{"member": "1.2 Å into the InP from interface 2, the lower cation-terminated (001) face of InP under HfO₂ (at P12, which was bonded to four In)", "note": "In HSE06 these atoms have left their sites in the clean stack, by up to 2.3 Å: in charge +4, +3 and +2, In222 and In4; in charge +1, In222. The energies and levels of such a charge include that rearrangement. In HSE06's charge +4, +3 and +2 the atoms that have moved or rebonded reach nearly or right across the cell, so that form may need its own periodic images. ", "HSE06": 0.19, "HISS": -0.19}, {"member": "4.8 Å into the InP from interface 2, the lower cation-terminated (001) face of InP under HfO₂ (at P31, which was bonded to four In)", "note": "In HSE06 these atoms have left their sites in the clean stack, by up to 1.8 Å: in charge +4 and +3, In222. The energies and levels of such a charge include that rearrangement.", "HSE06": 1.13, "HISS": 0.8, "r²SCAN": 1.8}, {"member": "7.8 Å into the InP from interface 2, the lower cation-terminated (001) face of InP under HfO₂ (at P41, which was bonded to four In)", "note": "In HSE06 these atoms have left their sites in the clean stack, by up to 1.9 Å: in charge +4 and +3, In222. The energies and levels of such a charge include that rearrangement. In charge +3 the atoms ended in different forms in HSE06 and r²SCAN, so part of their difference is one of structure. In a cell of twice the area, charge +4, +3 and +2 relaxed to other bonds, which is part of its change there.", "HSE06": 1.95, "HISS": 1.73, "r²SCAN": 2.55}]}, {"quantity": "the formation energy of charge +2, in eV, with atoms exchanged with their elements and the Fermi level at the valence edge of InP", "methods_and_checks": ["Plane-wave PAW DFT, with waves that fade out about a cutoff of 510 eV and end at 561, the one k-point (¼, ¼, ¼) and 0.01 eV of Gaussian smearing. The meta-GGA r²SCAN and the screened hybrid HSE06 each relaxed all the atoms, at a fixed lattice. Each cell is a periodic stack of 200 to 350 atoms or so, and a charge's images are corrected for in a model of layered dielectrics. Each charge has the lowest form that a search found near that site with the charge kept at the defect. Where a level lies outside the stack's gap, one of its charges is only metastable, and may lie several eV over a form that gives its carrier to the bands. A layer's band edges are calculated apart, in the same functional on a k-mesh, and lined up by the potential at its inner atoms. They are the bulk material's, and lack a thin layer's confinement, though a monolayer's are those of the lone sheet. A crystal's have r²SCAN's shift from spin–orbit coupling, which nothing else has, and a glass's lie in the tails of its bands. Against 10 measured levels of dangling bonds at Si and SiC under SiO₂, HSE06 was 0.58 eV off on average (28% of the gap). That failed our check, as it did no better between like cases than predicting no change. On Si its +1/0 levels were on average 0.31 eV too low (28%), and its 0/−1 levels 0.13 eV too high (12%). On SiC those of a C adatom over a second-layer C, which may not be the measured centre, were 2.01 eV too high (62%). Against 46 measured levels of main-group defects in bulk crystals, placed in the middle of such stacks' channels, HSE06 gave a value for 43, and was 0.13 eV off on average (7% of the gap). That missed our marks, but beat predicting no change between like cases. Against 24 measured levels of transition metals placed likewise, HSE06 was 0.18 eV off on average (13% of the gap). That passed our check. Against 9 measured levels in insulators, which are less surely assigned, HSE06 gave a value for 7, and was 0.54 eV off on average (8% of the insulator's calculated gap), mostly too low. That missed our marks, but beat predicting no change between like cases. Against 36 measured valence offsets at insulators, HSE06 was 0.73 eV off on average (36% of their size), mostly too low. That missed our marks, but beat predicting no change between like cases. HSE06's isotropic hyperfine couplings were a median of 22% from 9 measured ones. That missed our marks, but beat predicting no change between like cases."], "members": [{"member": "1.2 Å into the InP from interface 2, the lower cation-terminated (001) face of InP under HfO₂ (at P12, which was bonded to four In)", "note": "In HSE06 these atoms have left their sites in the clean stack, by up to 2.3 Å: in charge +4, +3 and +2, In222 and In4; in charge +1, In222. The energies and levels of such a charge include that rearrangement. In HSE06's charge +4, +3 and +2 the atoms that have moved or rebonded reach nearly or right across the cell, so that form may need its own periodic images. ", "HSE06": 0.83, "HISS": 0.74}, {"member": "7.8 Å into the InP from interface 2, the lower cation-terminated (001) face of InP under HfO₂ (at P41, which was bonded to four In)", "note": "In HSE06 these atoms have left their sites in the clean stack, by up to 1.9 Å: in charge +4 and +3, In222. The energies and levels of such a charge include that rearrangement. In charge +3 the atoms ended in different forms in HSE06 and r²SCAN, so part of their difference is one of structure. In a cell of twice the area, charge +4, +3 and +2 relaxed to other bonds, which is part of its change there.", "HSE06": 2.08, "HISS": 1.91, "r²SCAN": 2.34}]}, {"quantity": "the formation energy of charge +1, in eV, with atoms exchanged with their elements and the Fermi level at the valence edge of InP", "methods_and_checks": ["Plane-wave PAW DFT, with waves that fade out about a cutoff of 510 eV and end at 561, the one k-point (¼, ¼, ¼) and 0.01 eV of Gaussian smearing. The meta-GGA r²SCAN and the screened hybrid HSE06 each relaxed all the atoms, at a fixed lattice. Each cell is a periodic stack of 200 to 350 atoms or so, and a charge's images are corrected for in a model of layered dielectrics. Each charge has the lowest form that a search found near that site with the charge kept at the defect. Where a level lies outside the stack's gap, one of its charges is only metastable, and may lie several eV over a form that gives its carrier to the bands. A layer's band edges are calculated apart, in the same functional on a k-mesh, and lined up by the potential at its inner atoms. They are the bulk material's, and lack a thin layer's confinement, though a monolayer's are those of the lone sheet. A crystal's have r²SCAN's shift from spin–orbit coupling, which nothing else has, and a glass's lie in the tails of its bands. Against 10 measured levels of dangling bonds at Si and SiC under SiO₂, HSE06 was 0.58 eV off on average (28% of the gap). That failed our check, as it did no better between like cases than predicting no change. On Si its +1/0 levels were on average 0.31 eV too low (28%), and its 0/−1 levels 0.13 eV too high (12%). On SiC those of a C adatom over a second-layer C, which may not be the measured centre, were 2.01 eV too high (62%). Against 46 measured levels of main-group defects in bulk crystals, placed in the middle of such stacks' channels, HSE06 gave a value for 43, and was 0.13 eV off on average (7% of the gap). That missed our marks, but beat predicting no change between like cases. Against 24 measured levels of transition metals placed likewise, HSE06 was 0.18 eV off on average (13% of the gap). That passed our check. Against 9 measured levels in insulators, which are less surely assigned, HSE06 gave a value for 7, and was 0.54 eV off on average (8% of the insulator's calculated gap), mostly too low. That missed our marks, but beat predicting no change between like cases. Against 36 measured valence offsets at insulators, HSE06 was 0.73 eV off on average (36% of their size), mostly too low. That missed our marks, but beat predicting no change between like cases. HSE06's isotropic hyperfine couplings were a median of 22% from 9 measured ones. That missed our marks, but beat predicting no change between like cases."], "members": [{"member": "1.2 Å into the InP from interface 2, the lower cation-terminated (001) face of InP under HfO₂ (at P12, which was bonded to four In)", "note": "In HSE06 these atoms have left their sites in the clean stack, by up to 2.3 Å: in charge +4, +3 and +2, In222 and In4; in charge +1, In222. The energies and levels of such a charge include that rearrangement. In HSE06's charge +4, +3 and +2 the atoms that have moved or rebonded reach nearly or right across the cell, so that form may need its own periodic images. ", "HSE06": 1.68, "HISS": 1.5, "r²SCAN": 1.83}, {"member": "7.8 Å into the InP from interface 2, the lower cation-terminated (001) face of InP under HfO₂ (at P41, which was bonded to four In)", "note": "In HSE06 these atoms have left their sites in the clean stack, by up to 1.9 Å: in charge +4 and +3, In222. The energies and levels of such a charge include that rearrangement. In charge +3 the atoms ended in different forms in HSE06 and r²SCAN, so part of their difference is one of structure. In a cell of twice the area, charge +4, +3 and +2 relaxed to other bonds, which is part of its change there.", "HSE06": 2.41, "HISS": 2.37, "r²SCAN": 2.43}], "agreement": {"margin": 0.05, "all methods": {"on_each_member's_sign": {"agree": 2, "disagree": 0}, "on_each_pair's_order": {"agree": 1, "disagree": 0}}, "HISS against HSE06": {"on_each_member's_sign": {"agree": 2, "disagree": 0}, "on_each_pair's_order": {"agree": 1, "disagree": 0}, "mean_difference": -0.11, "mean_absolute_difference_as_percent_of_the_mean_size": 5.4, "mean_absolute_difference_in_changes_between_members_as_percent_of_their_mean_size": 19.2}, "r²SCAN against HSE06": {"on_each_member's_sign": {"agree": 2, "disagree": 0}, "on_each_pair's_order": {"agree": 1, "disagree": 0}, "mean_difference": 0.085, "mean_absolute_difference_as_percent_of_the_mean_size": 4.2, "mean_absolute_difference_in_changes_between_members_as_percent_of_their_mean_size": 17.8}}}, {"quantity": "the formation energy of charge 0, in eV, with atoms exchanged with their elements", "methods_and_checks": ["Plane-wave PAW DFT, with waves that fade out about a cutoff of 510 eV and end at 561, the one k-point (¼, ¼, ¼) and 0.01 eV of Gaussian smearing. The meta-GGA r²SCAN and the screened hybrid HSE06 each relaxed all the atoms, at a fixed lattice. Each cell is a periodic stack of 200 to 350 atoms or so, and a charge's images are corrected for in a model of layered dielectrics. Each charge has the lowest form that a search found near that site with the charge kept at the defect. Where a level lies outside the stack's gap, one of its charges is only metastable, and may lie several eV over a form that gives its carrier to the bands. A layer's band edges are calculated apart, in the same functional on a k-mesh, and lined up by the potential at its inner atoms. They are the bulk material's, and lack a thin layer's confinement, though a monolayer's are those of the lone sheet. A crystal's have r²SCAN's shift from spin–orbit coupling, which nothing else has, and a glass's lie in the tails of its bands. Against 10 measured levels of dangling bonds at Si and SiC under SiO₂, HSE06 was 0.58 eV off on average (28% of the gap). That failed our check, as it did no better between like cases than predicting no change. On Si its +1/0 levels were on average 0.31 eV too low (28%), and its 0/−1 levels 0.13 eV too high (12%). On SiC those of a C adatom over a second-layer C, which may not be the measured centre, were 2.01 eV too high (62%). Against 46 measured levels of main-group defects in bulk crystals, placed in the middle of such stacks' channels, HSE06 gave a value for 43, and was 0.13 eV off on average (7% of the gap). That missed our marks, but beat predicting no change between like cases. Against 24 measured levels of transition metals placed likewise, HSE06 was 0.18 eV off on average (13% of the gap). That passed our check. Against 9 measured levels in insulators, which are less surely assigned, HSE06 gave a value for 7, and was 0.54 eV off on average (8% of the insulator's calculated gap), mostly too low. That missed our marks, but beat predicting no change between like cases. Against 36 measured valence offsets at insulators, HSE06 was 0.73 eV off on average (36% of their size), mostly too low. That missed our marks, but beat predicting no change between like cases. HSE06's isotropic hyperfine couplings were a median of 22% from 9 measured ones. That missed our marks, but beat predicting no change between like cases."], "members": [{"member": "1.2 Å into the InP from interface 2, the lower cation-terminated (001) face of InP under HfO₂ (at P12, which was bonded to four In)", "note": "In HSE06 these atoms have left their sites in the clean stack, by up to 2.3 Å: in charge +4, +3 and +2, In222 and In4; in charge +1, In222. The energies and levels of such a charge include that rearrangement. In HSE06's charge +4, +3 and +2 the atoms that have moved or rebonded reach nearly or right across the cell, so that form may need its own periodic images. ", "HSE06": 2.26, "HISS": 2.2, "r²SCAN": 2.19}, {"member": "4.8 Å into the InP from interface 2, the lower cation-terminated (001) face of InP under HfO₂ (at P31, which was bonded to four In)", "note": "In HSE06 these atoms have left their sites in the clean stack, by up to 1.8 Å: in charge +4 and +3, In222. The energies and levels of such a charge include that rearrangement.", "HSE06": 2.66, "HISS": 2.73, "r²SCAN": 2.49}, {"member": "7.8 Å into the InP from interface 2, the lower cation-terminated (001) face of InP under HfO₂ (at P41, which was bonded to four In)", "note": "In HSE06 these atoms have left their sites in the clean stack, by up to 1.9 Å: in charge +4 and +3, In222. The energies and levels of such a charge include that rearrangement. In charge +3 the atoms ended in different forms in HSE06 and r²SCAN, so part of their difference is one of structure. In a cell of twice the area, charge +4, +3 and +2 relaxed to other bonds, which is part of its change there.", "HSE06": 3.01, "HISS": 3.11, "r²SCAN": 2.82}], "agreement": {"margin": 0.05, "all methods": {"on_each_member's_sign": {"agree": 3, "disagree": 0}, "on_each_pair's_order": {"agree": 3, "disagree": 0}}, "HISS against HSE06": {"on_each_member's_sign": {"agree": 3, "disagree": 0}, "on_each_pair's_order": {"agree": 3, "disagree": 0}, "mean_difference": 0.0367, "mean_absolute_difference_as_percent_of_the_mean_size": 2.9, "mean_absolute_difference_in_changes_between_members_as_percent_of_their_mean_size": 21.3}, "r²SCAN against HSE06": {"on_each_member's_sign": {"agree": 3, "disagree": 0}, "on_each_pair's_order": {"agree": 3, "disagree": 0}, "mean_difference": -0.143, "mean_absolute_difference_as_percent_of_the_mean_size": 5.4, "mean_absolute_difference_in_changes_between_members_as_percent_of_their_mean_size": 16.0}}}, {"quantity": "the formation energy of charge −1, in eV, with atoms exchanged with their elements and the Fermi level at the valence edge of InP", "methods_and_checks": ["Plane-wave PAW DFT, with waves that fade out about a cutoff of 510 eV and end at 561, the one k-point (¼, ¼, ¼) and 0.01 eV of Gaussian smearing. The meta-GGA r²SCAN and the screened hybrid HSE06 each relaxed all the atoms, at a fixed lattice. Each cell is a periodic stack of 200 to 350 atoms or so, and a charge's images are corrected for in a model of layered dielectrics. Each charge has the lowest form that a search found near that site with the charge kept at the defect. Where a level lies outside the stack's gap, one of its charges is only metastable, and may lie several eV over a form that gives its carrier to the bands. A layer's band edges are calculated apart, in the same functional on a k-mesh, and lined up by the potential at its inner atoms. They are the bulk material's, and lack a thin layer's confinement, though a monolayer's are those of the lone sheet. A crystal's have r²SCAN's shift from spin–orbit coupling, which nothing else has, and a glass's lie in the tails of its bands. Against 10 measured levels of dangling bonds at Si and SiC under SiO₂, HSE06 was 0.58 eV off on average (28% of the gap). That failed our check, as it did no better between like cases than predicting no change. On Si its +1/0 levels were on average 0.31 eV too low (28%), and its 0/−1 levels 0.13 eV too high (12%). On SiC those of a C adatom over a second-layer C, which may not be the measured centre, were 2.01 eV too high (62%). Against 46 measured levels of main-group defects in bulk crystals, placed in the middle of such stacks' channels, HSE06 gave a value for 43, and was 0.13 eV off on average (7% of the gap). That missed our marks, but beat predicting no change between like cases. Against 24 measured levels of transition metals placed likewise, HSE06 was 0.18 eV off on average (13% of the gap). That passed our check. Against 9 measured levels in insulators, which are less surely assigned, HSE06 gave a value for 7, and was 0.54 eV off on average (8% of the insulator's calculated gap), mostly too low. That missed our marks, but beat predicting no change between like cases. Against 36 measured valence offsets at insulators, HSE06 was 0.73 eV off on average (36% of their size), mostly too low. That missed our marks, but beat predicting no change between like cases. HSE06's isotropic hyperfine couplings were a median of 22% from 9 measured ones. That missed our marks, but beat predicting no change between like cases."], "members": [{"member": "1.2 Å into the InP from interface 2, the lower cation-terminated (001) face of InP under HfO₂ (at P12, which was bonded to four In)", "note": "In HSE06 these atoms have left their sites in the clean stack, by up to 2.3 Å: in charge +4, +3 and +2, In222 and In4; in charge +1, In222. The energies and levels of such a charge include that rearrangement. In HSE06's charge +4, +3 and +2 the atoms that have moved or rebonded reach nearly or right across the cell, so that form may need its own periodic images. ", "HSE06": 3.33, "HISS": 3.5, "r²SCAN": 2.95}, {"member": "4.8 Å into the InP from interface 2, the lower cation-terminated (001) face of InP under HfO₂ (at P31, which was bonded to four In)", "note": "In HSE06 these atoms have left their sites in the clean stack, by up to 1.8 Å: in charge +4 and +3, In222. The energies and levels of such a charge include that rearrangement.", "HSE06": 3.6, "HISS": 3.82, "r²SCAN": 3.17}, {"member": "7.8 Å into the InP from interface 2, the lower cation-terminated (001) face of InP under HfO₂ (at P41, which was bonded to four In)", "note": "In HSE06 these atoms have left their sites in the clean stack, by up to 1.9 Å: in charge +4 and +3, In222. The energies and levels of such a charge include that rearrangement. In charge +3 the atoms ended in different forms in HSE06 and r²SCAN, so part of their difference is one of structure. In a cell of twice the area, charge +4, +3 and +2 relaxed to other bonds, which is part of its change there.", "HSE06": 3.97, "HISS": 4.2, "r²SCAN": 3.52}], "agreement": {"margin": 0.05, "all methods": {"on_each_member's_sign": {"agree": 3, "disagree": 0}, "on_each_pair's_order": {"agree": 3, "disagree": 0}}, "HISS against HSE06": {"on_each_member's_sign": {"agree": 3, "disagree": 0}, "on_each_pair's_order": {"agree": 3, "disagree": 0}, "mean_difference": 0.207, "mean_absolute_difference_as_percent_of_the_mean_size": 5.7, "mean_absolute_difference_in_changes_between_members_as_percent_of_their_mean_size": 9.4}, "r²SCAN against HSE06": {"on_each_member's_sign": {"agree": 3, "disagree": 0}, "on_each_pair's_order": {"agree": 3, "disagree": 0}, "mean_difference": -0.42, "mean_absolute_difference_as_percent_of_the_mean_size": 11.6, "mean_absolute_difference_in_changes_between_members_as_percent_of_their_mean_size": 10.9}}}, {"quantity": "the formation energy of charge −2, in eV, with atoms exchanged with their elements and the Fermi level at the valence edge of InP", "methods_and_checks": ["Plane-wave PAW DFT, with waves that fade out about a cutoff of 510 eV and end at 561, the one k-point (¼, ¼, ¼) and 0.01 eV of Gaussian smearing. The meta-GGA r²SCAN and the screened hybrid HSE06 each relaxed all the atoms, at a fixed lattice. Each cell is a periodic stack of 200 to 350 atoms or so, and a charge's images are corrected for in a model of layered dielectrics. Each charge has the lowest form that a search found near that site with the charge kept at the defect. Where a level lies outside the stack's gap, one of its charges is only metastable, and may lie several eV over a form that gives its carrier to the bands. A layer's band edges are calculated apart, in the same functional on a k-mesh, and lined up by the potential at its inner atoms. They are the bulk material's, and lack a thin layer's confinement, though a monolayer's are those of the lone sheet. A crystal's have r²SCAN's shift from spin–orbit coupling, which nothing else has, and a glass's lie in the tails of its bands. Against 10 measured levels of dangling bonds at Si and SiC under SiO₂, HSE06 was 0.58 eV off on average (28% of the gap). That failed our check, as it did no better between like cases than predicting no change. On Si its +1/0 levels were on average 0.31 eV too low (28%), and its 0/−1 levels 0.13 eV too high (12%). On SiC those of a C adatom over a second-layer C, which may not be the measured centre, were 2.01 eV too high (62%). Against 46 measured levels of main-group defects in bulk crystals, placed in the middle of such stacks' channels, HSE06 gave a value for 43, and was 0.13 eV off on average (7% of the gap). That missed our marks, but beat predicting no change between like cases. Against 24 measured levels of transition metals placed likewise, HSE06 was 0.18 eV off on average (13% of the gap). That passed our check. Against 9 measured levels in insulators, which are less surely assigned, HSE06 gave a value for 7, and was 0.54 eV off on average (8% of the insulator's calculated gap), mostly too low. That missed our marks, but beat predicting no change between like cases. Against 36 measured valence offsets at insulators, HSE06 was 0.73 eV off on average (36% of their size), mostly too low. That missed our marks, but beat predicting no change between like cases. HSE06's isotropic hyperfine couplings were a median of 22% from 9 measured ones. That missed our marks, but beat predicting no change between like cases."], "members": [{"member": "1.2 Å into the InP from interface 2, the lower cation-terminated (001) face of InP under HfO₂ (at P12, which was bonded to four In)", "note": "In HSE06 these atoms have left their sites in the clean stack, by up to 2.3 Å: in charge +4, +3 and +2, In222 and In4; in charge +1, In222. The energies and levels of such a charge include that rearrangement. In HSE06's charge +4, +3 and +2 the atoms that have moved or rebonded reach nearly or right across the cell, so that form may need its own periodic images. ", "HSE06": 4.44, "HISS": 4.81, "r²SCAN": 3.83}, {"member": "4.8 Å into the InP from interface 2, the lower cation-terminated (001) face of InP under HfO₂ (at P31, which was bonded to four In)", "note": "In HSE06 these atoms have left their sites in the clean stack, by up to 1.8 Å: in charge +4 and +3, In222. The energies and levels of such a charge include that rearrangement.", "HSE06": 4.88, "HISS": 5.29, "r²SCAN": 4.22}, {"member": "7.8 Å into the InP from interface 2, the lower cation-terminated (001) face of InP under HfO₂ (at P41, which was bonded to four In)", "note": "In HSE06 these atoms have left their sites in the clean stack, by up to 1.9 Å: in charge +4 and +3, In222. The energies and levels of such a charge include that rearrangement. In charge +3 the atoms ended in different forms in HSE06 and r²SCAN, so part of their difference is one of structure. In a cell of twice the area, charge +4, +3 and +2 relaxed to other bonds, which is part of its change there.", "HSE06": 5.35, "HISS": 5.78, "r²SCAN": 4.67}], "agreement": {"margin": 0.05, "all methods": {"on_each_member's_sign": {"agree": 3, "disagree": 0}, "on_each_pair's_order": {"agree": 3, "disagree": 0}}, "HISS against HSE06": {"on_each_member's_sign": {"agree": 3, "disagree": 0}, "on_each_pair's_order": {"agree": 3, "disagree": 0}, "mean_difference": 0.403, "mean_absolute_difference_as_percent_of_the_mean_size": 8.2, "mean_absolute_difference_in_changes_between_members_as_percent_of_their_mean_size": 6.6}, "r²SCAN against HSE06": {"on_each_member's_sign": {"agree": 3, "disagree": 0}, "on_each_pair's_order": {"agree": 3, "disagree": 0}, "mean_difference": -0.65, "mean_absolute_difference_as_percent_of_the_mean_size": 13.3, "mean_absolute_difference_in_changes_between_members_as_percent_of_their_mean_size": 7.7}}}]}